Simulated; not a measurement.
{"conductor": "Mo (bcc)", "boundary": "Σ3 (110) twist boundary", "disorientation_deg": 60.0, "guest": "C", "series": ["The resistance that guests add to the Σ3 (110) twist boundary of Mo (bcc)", "The resistance that C adds to conductors' grain boundaries"], "method": "Landauer transmission at zero bias between two semi-infinite perfect crystals, from plane-wave PAW DFT in our DFT code, in r²SCAN, PBEsol and LAK (the meta-GGA of Lebeda, Aschebrock and Kümmel), all on one structure. The junction's potential comes from a slab of 70 atoms, with about 15 Å or more of each crystal, k-points that span 38 Å or more, a Gaussian smearing of 0.1 eV and no search for lower electronic states. Each crystal's potential comes from a bulk run of its own. The plane waves fade out smoothly around 450 eV in r²SCAN, 390 eV in PBEsol and 570 eV in LAK. The conductance per area, G, is averaged over the electrons' energies at 300 K, with the atoms at rest, and is summed over 1,532 inequivalent k-points in r²SCAN, which the program refined. With G₁ and G₂ the perfect crystals' ballistic conductances, the specific resistance is 1/G − (1/G₁ + 1/G₂)/2, a formula that takes the arriving electrons' directions to be randomised. 1 fΩ m² is 10⁻¹⁵ Ω m². Those sizes and methods are of the cell with 4.75 guests per nm². The clean boundary has the same cutoffs, in its own repeat.", "structure_found_by": "The clean boundary is flat, ordered and at 0 K. 2,604 trials on interatomic potentials, ranked by the learned potential PET-MAD, proposed its forms. r²SCAN relaxed the best in a periodic bicrystal, whose boundaries are about 15 Å apart, and this is the lowest that ended soundly, or the simplest that ties with it. It was then set between two perfect crystals at r²SCAN's lattice, which were held at the offset of that bicrystal's grains, and r²SCAN relaxed the 20 Å between them again, in a slab with about 7 Å or more of each. At 1.19 guests per nm², a learned potential proposed the guest's sites, r²SCAN relaxed 19 of them, and the lowest sound one was taken. Each denser cell starts from that site in a smaller repeat, with no new search, so it needn't be the lowest form at its coverage, and whether it would form wasn't calculated. Every cell was relaxed as a bicrystal with guests at one of its two boundaries, whose grains could part and slide, and then between perfect crystals as the clean one was. The guests are an ordered array, and not a random one. The dilute guest had no moment over 0.1 μB, so no cell has spin.", "tests": "On 15 ordered grain boundaries in 11 conductors, 25 Å of each crystal in the slab changed the resistance by at most 0.5%. Relaxing a region about 10 Å thicker around each of those boundaries changed its resistance by at most 2%. As a second code, SIESTA with TBtrans repeated 200 of our smaller ordered boundaries in PBEsol, on the same structures and by the same formula. Of those, 95 had a guest, and 183 were drawn at random. It gave no result on 2 more. Our DFT code's whole resistance differed from SIESTA's by a median 1.3%, and by at most 20%. In seven null tests, in which the guest was the host's own atom in a shaken supercell, the resistance came within 1.5% of the clean boundary's, and our margin for a real change is twice that. Without the refined run, what the guests add in the main method moved by a median 0.2% of the clean boundary's resistance, and by at most 3%, in 51 cells of 19 cases. A null test at copper's coherent twin was then 3.6% off, so without that run the margin is 7% at a boundary that reflects under a tenth.", "lab_check": "We found no usable measurement of what a known amount of an impurity adds to a boundary's resistance. On elemental metals' clean boundaries this method missed its lab check, as in earlier studies, since real polycrystals resisted up to several times as much.", "the_dilute_site": {"about": "In r²SCAN, PBEsol and RPBE, on r²SCAN's structures, scaled to each method's lattice, at a fixed length and at 0 K. A negative energy favours the boundary over the guest's lowest site in the bulk. In 20 tests, twice the area moved such an energy by about 0.04 eV on average (3 to 6% of the mean size), and by 0.2 eV at most. The lab check above isn't of these energies.", "sort": "an added atom", "distance_from_the_boundary's_plane_A": 0.01, "segregation_energy_eV": {"r²SCAN": -1.27, "PBEsol": -1.25, "RPBE": -1.17}}, "by_coverage": [{"guests_per_nm2": 1.19, "guests'_spacing_along_their_rows_and_between_those_A": [9.5, 8.9], "doubts": ["Some of these results are doubtful; see the notes after them."], "results": {"r²SCAN": {"specific_resistance_fOhm_m2": 0.797, "conductance_per_fOhm_m2": 0.6021, "perfect_crystal's_ballistic_conductance_per_fOhm_m2": 1.16, "percent_of_channels_reflected": 48.0, "percent_that_must_reflect_for_want_of_a_channel_at_the_same_wavevector_of_this_cell": 7.0, "program's_estimate_of_the_k_sum's_error_in_the_conductance_percent": 0.7}, "PBEsol": {"specific_resistance_fOhm_m2": 0.769, "conductance_per_fOhm_m2": 0.6233, "perfect_crystal's_ballistic_conductance_per_fOhm_m2": 1.2, "percent_of_channels_reflected": 47.9, "percent_that_must_reflect_for_want_of_a_channel_at_the_same_wavevector_of_this_cell": 6.0, "program's_estimate_of_the_k_sum's_error_in_the_conductance_percent": 0.6}, "LAK": {"specific_resistance_fOhm_m2": 0.835, "conductance_per_fOhm_m2": 0.5765, "perfect_crystal's_ballistic_conductance_per_fOhm_m2": 1.11, "percent_of_channels_reflected": 48.1, "percent_that_must_reflect_for_want_of_a_channel_at_the_same_wavevector_of_this_cell": 7.0, "program's_estimate_of_the_k_sum's_error_in_the_conductance_percent": 0.7}}, "clean_boundary's_specific_resistance_fOhm_m2": {"r²SCAN": 0.76, "PBEsol": 0.741, "LAK": 0.792}, "added_resistance_fOhm_m2": {"r²SCAN": 0.037, "PBEsol": 0.028, "LAK": 0.043}, "added_as_percent_of_the_clean": {"r²SCAN": 5, "PBEsol": 4, "LAK": 5}, "agreement": "All 3 methods with a value have it raise the resistance, by 4% to 5%.", "in_r²SCAN": {"guest's_neighbours_within_1.25_times_its_shortest_bonds_A": {"Mo": [2.04, 2.05, 2.06, 2.06, 2.2, 2.2]}, "widening_over_the_clean_boundary_A": 0.06, "grains'_slide_from_the_start_A": 0.05, "largest_change_in_a_distance_under_3.5_A_from_the_start_A": 0.03, "guest's_Bader_charge_e": -1.56}, "notes_on_the_results": {"doubts": ["In r²SCAN and PBEsol and LAK this cell or the clean one lacks the second, refined self-consistent run, so their difference is less sure."]}}, {"guests_per_nm2": 2.37, "guests'_spacing_along_their_rows_and_between_those_A": [5.5, 7.7], "doubts": ["Some of these results are doubtful; see the notes after them."], "results": {"r²SCAN": {"specific_resistance_fOhm_m2": 0.871, "conductance_per_fOhm_m2": 0.5762, "perfect_crystal's_ballistic_conductance_per_fOhm_m2": 1.16, "percent_of_channels_reflected": 50.2, "percent_that_must_reflect_for_want_of_a_channel_at_the_same_wavevector_of_this_cell": 8.0, "program's_estimate_of_the_k_sum's_error_in_the_conductance_percent": 0.8}, "PBEsol": {"specific_resistance_fOhm_m2": 0.829, "conductance_per_fOhm_m2": 0.601, "perfect_crystal's_ballistic_conductance_per_fOhm_m2": 1.2, "percent_of_channels_reflected": 49.8, "percent_that_must_reflect_for_want_of_a_channel_at_the_same_wavevector_of_this_cell": 8.0, "program's_estimate_of_the_k_sum's_error_in_the_conductance_percent": 0.7}, "LAK": {"specific_resistance_fOhm_m2": 0.926, "conductance_per_fOhm_m2": 0.5477, "perfect_crystal's_ballistic_conductance_per_fOhm_m2": 1.11, "percent_of_channels_reflected": 50.7, "percent_that_must_reflect_for_want_of_a_channel_at_the_same_wavevector_of_this_cell": 9.0, "program's_estimate_of_the_k_sum's_error_in_the_conductance_percent": 0.7}}, "clean_boundary's_specific_resistance_fOhm_m2": {"r²SCAN": 0.76, "PBEsol": 0.741, "LAK": 0.792}, "added_resistance_fOhm_m2": {"r²SCAN": 0.111, "PBEsol": 0.088, "LAK": 0.135}, "added_as_percent_of_the_clean": {"r²SCAN": 15, "PBEsol": 12, "LAK": 17}, "agreement": "All 3 methods with a value have it raise the resistance, by 12% to 17%.", "in_r²SCAN": {"guest's_neighbours_within_1.25_times_its_shortest_bonds_A": {"Mo": [2.05, 2.05, 2.06, 2.06, 2.18, 2.18]}, "widening_over_the_clean_boundary_A": 0.13, "grains'_slide_from_the_start_A": 0.15, "largest_change_in_a_distance_under_3.5_A_from_the_start_A": 0.13, "guest's_Bader_charge_e": -1.56}, "notes_on_the_results": {"doubts": ["In r²SCAN and PBEsol and LAK this cell or the clean one lacks the second, refined self-consistent run, so their difference is less sure."]}}, {"guests_per_nm2": 4.75, "guests'_spacing_along_their_rows_and_between_those_A": [2.7, 7.7], "doubts": ["Some of these results are doubtful; see the notes after them."], "results": {"r²SCAN": {"specific_resistance_fOhm_m2": 0.896, "conductance_per_fOhm_m2": 0.5682, "perfect_crystal's_ballistic_conductance_per_fOhm_m2": 1.16, "percent_of_channels_reflected": 50.9, "percent_that_must_reflect_for_want_of_a_channel_at_the_same_wavevector_of_this_cell": 11.0, "program's_estimate_of_the_k_sum's_error_in_the_conductance_percent": 0.6}, "PBEsol": {"specific_resistance_fOhm_m2": 0.855, "conductance_per_fOhm_m2": 0.5919, "perfect_crystal's_ballistic_conductance_per_fOhm_m2": 1.2, "percent_of_channels_reflected": 50.6, "percent_that_must_reflect_for_want_of_a_channel_at_the_same_wavevector_of_this_cell": 11.0, "program's_estimate_of_the_k_sum's_error_in_the_conductance_percent": 0.6}, "LAK": {"specific_resistance_fOhm_m2": 0.952, "conductance_per_fOhm_m2": 0.5402, "perfect_crystal's_ballistic_conductance_per_fOhm_m2": 1.11, "percent_of_channels_reflected": 51.4, "percent_that_must_reflect_for_want_of_a_channel_at_the_same_wavevector_of_this_cell": 11.0, "program's_estimate_of_the_k_sum's_error_in_the_conductance_percent": 0.6}}, "clean_boundary's_specific_resistance_fOhm_m2": {"r²SCAN": 0.76, "PBEsol": 0.741, "LAK": 0.792}, "added_resistance_fOhm_m2": {"r²SCAN": 0.136, "PBEsol": 0.114, "LAK": 0.16}, "added_as_percent_of_the_clean": {"r²SCAN": 18, "PBEsol": 15, "LAK": 20}, "agreement": "All 3 methods with a value have it raise the resistance, by 15% to 20%.", "in_r²SCAN": {"guest's_neighbours_within_1.25_times_its_shortest_bonds_A": {"Mo": [2.07, 2.07, 2.07, 2.07, 2.18, 2.19]}, "widening_over_the_clean_boundary_A": 0.22, "grains'_slide_from_the_start_A": 0.25, "largest_change_in_a_distance_under_3.5_A_from_the_start_A": 0.16, "guest's_Bader_charge_e": -1.48}, "notes_on_the_results": {"doubts": ["In r²SCAN and PBEsol and LAK this cell or the clean one lacks the second, refined self-consistent run, so their difference is less sure."]}}], "the_boundary": {"about": "In r²SCAN, for the clean boundary in the periodic bicrystal. A bond joins atoms within 3.8 Å. An atom is disturbed if its neighbours lie, as a root mean square, over a tenth of the shortest bond from their places in either grain.", "lattice_constants_A": [3.151, 3.151, 3.151], "energy_J_m2": 0.673, "excess_volume_A3_per_A2": 0.07, "repeat's_area_A2": 21.1, "the_boundary's_plane_is": "no mirror or glide plane", "disturbed_atoms_per_nm2": 28.5, "net_bonds_missing_per_nm2": 0.0, "shortest_distances_A": {"bicrystal": {"Mo–Mo": 2.7}, "bulk": {"Mo–Mo": 2.73}}}, "structure_at_4.75_guests_per_nm2": {"guest's_place_among_the_atoms_between_counted_from_0": 15, "repeat_in_the_plane_A": [[7.7178, 0.0, 0.0], [0.0, 2.7287, 0.0]], "lower_crystal": {"fills_the_heights_below_A": 3.389, "vectors_A": [[0.0, -2.7287, 0.0], [2.5726, 0.9096, 0.0], [-1.2863, 0.9096, 2.2279]], "atoms_A": [["Mo", 5.147, 0.477, 6.731]]}, "atoms_between_A": [["Mo", 6.435, 2.296, 4.503], ["Mo", 1.289, 0.476, 4.506], ["Mo", 3.86, 1.387, 4.504], ["Mo", 2.577, 2.297, 6.729], ["Mo", 5.145, 0.477, 6.733], ["Mo", 0.0, 1.385, 6.734], ["Mo", 1.291, 0.48, 8.95], ["Mo", 6.427, 2.289, 8.957], ["Mo", 3.869, 1.388, 8.966], ["Mo", 7.704, 1.395, 11.145], ["Mo", 2.592, 2.293, 11.184], ["Mo", 5.145, 0.49, 11.211], ["Mo", 1.249, 0.363, 13.331], ["Mo", 6.459, 2.318, 13.438], ["Mo", 3.905, 1.497, 13.529], ["C", 2.055, 1.727, 14.668], ["Mo", 0.2, 1.493, 15.805], ["Mo", 5.365, 2.307, 15.897], ["Mo", 2.858, 0.361, 16.005], ["Mo", 6.681, 0.483, 18.125], ["Mo", 1.518, 2.287, 18.152], ["Mo", 4.122, 1.391, 18.191], ["Mo", 0.24, 1.381, 20.369], ["Mo", 5.4, 2.283, 20.379], ["Mo", 2.817, 0.474, 20.385], ["Mo", 1.532, 2.291, 22.609], ["Mo", 4.108, 1.38, 22.604], ["Mo", 6.681, 0.47, 22.605]], "upper_crystal": {"fills_the_heights_above_A": 23.722, "vectors_A": [[2.5726, -0.9096, 0.0], [0.0, 2.7287, 0.0], [-1.2863, -0.9096, 2.2279]], "atoms_A": [["Mo", 2.819, 0.47, 20.38]]}}, "run_times": ["r²SCAN relaxation between two leads, in our DFT code, 2 runs (45 to 46 atoms): 91 to 162 s each on 16 vCPUs (AMD EPYC, Intel Xeon).", "r²SCAN relaxation of a bicrystal and its third vector, in our DFT code, 4 runs (78 to 157 atoms): 87 to 231 s each on 32 vCPUs (AMD EPYC, AMD EPYC 9755, Intel Xeon).", "r²SCAN relaxation between two leads, in our DFT code, 2 runs (91 to 181 atoms): 224 to 1,951 s each on 32 vCPUs (AMD EPYC 9755, Intel Xeon).", "r²SCAN transmission in our DFT code, in which at least one calculation stopped for want of memory (277 atoms): 675 s on 32 vCPUs (AMD EPYC).", "r²SCAN transmission in our DFT code, 2 runs (139 to 277 atoms): 197 to 648 s each on one H100.", "PBEsol transmission in our DFT code (277 atoms): 12,229 s on 32 vCPUs (AMD EPYC 9755).", "LAK transmission in our DFT code, in which at least one calculation stopped for want of memory: 176 s on 32 vCPUs (AMD EPYC).", "LAK transmission in our DFT code, 2 runs (139 to 277 atoms): 237 to 792 s each on one H100.", "r²SCAN transmission in our DFT code, 2 runs (69 to 70 atoms): 2,329 to 2,559 s each on 16 vCPUs (Intel Xeon 6975P-C).", "PBEsol transmission in our DFT code, 2 runs (69 to 70 atoms): 1,128 to 1,201 s each on 16 vCPUs (AMD EPYC).", "LAK transmission in our DFT code, 2 runs (69 to 70 atoms): 2,856 to 3,972 s each on 16 vCPUs (AMD EPYC 9755, Intel Xeon).", "PBEsol transmission in our DFT code (139 atoms): 187 s on one H100.", "r²SCAN relaxation of a bicrystal and its third vector, in our DFT code, 2 runs (39 to 40 atoms): 41 to 125 s each on 16 vCPUs (Intel Xeon, Intel Xeon 6975P-C)."]}